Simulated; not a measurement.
{"material": "amorphous Sn₄₁In₃₄Ga₂₅ oxide", "family": "amorphous oxide semiconductors", "design": {"base": "Sn", "second": "In", "second_percent": 34, "third": "Ga", "third_percent": 25, "fourth": null, "fourth_percent": 0}, "nominal_atomic_percent": {"Ga": 9.24, "In": 12.57, "O": 63.03, "Sn": 15.16}, "method": "One cell of this glass, which learned potentials quenched from the melt and DFT then relaxed. One cell's values scatter about the glass's. Springs kept the hot anions from pairing. So fast a quench leaves more disorder than a real glass has, and the composition may really crystallise or unmix. VASP then calculated the cells in r²SCAN+rVV10 at one k-point, without spin. A cell counts as relaxed if no force is over 0.15 eV/Å. A learned potential proposes how the ions follow a strain or a field, and directions in which it slides are pinned. That can leave one cell's modulus a fifth too high. The moduli are Voigt's averages, an upper bound. Neighbours are counted within 1.32 times the cation's usual distance to its three nearest anions, and their means are over the cations. The mean bond length averages each kind of bond's median. The formation energy is from the elements' crystals and molecules, whose runs had their own cutoff and k-meshes, with no correction. The electrons' responses are plain r²SCAN's. ε∞ is from our DFT code, by perturbation theory on a 3×3×3 mesh, with the cells as VASP had relaxed them. The ions' part of κ is VASP's, with Born charges from a finite field at one k-point. The spectrum is VASP's, of independent electrons on a 3×3×3 mesh, with the empty bands raised by HSE06's shift. Tauc's line is fitted where α is 30,000 to 200,000 per cm, and no gap is given where it ends well below the cells' lowest transitions. The index is at 633 nm, from our DFT code's ε∞, with that spectrum's dispersion.", "check_against_measurements": {"summary": "Against measurements on dense films and bulk glasses of oxides and oxynitrides, this method's mean error, and its root-mean-square error in a change, were: density 1% low and 5% (45 cases); Young's modulus 18% low and 21% (29 cases); index 1% high and 3% (34 cases); dielectric constant κ 3% low and 37% (76 cases); Tauc gap 13% low and 23% (31 cases, and 1 with no value). Over amorphous materials of all sorts, they were 1% high and 2% for 50 bond lengths, and 1% high and 13% for 53 coordination numbers. No formation energy or thermal conductivity was compared. Those cases had ε∞ from VASP's finite field at one k-point, so the index and κ with our DFT code's ε∞ haven't been compared with measurements.", "properties": {"density": {"bar": "met", "least_change_taken_as_resolved": "12%"}, "Young's modulus": {"bar": "missed, with an error in a change of 21% (23% among films), against a bar of 11% and 64% for predicting no change", "least_change_taken_as_resolved": "26%"}, "refractive index": {"bar": "missed, with an error in a change of 4.1% among films, against a bar of 3.5% and 19% for predicting no change", "least_change_taken_as_resolved": "7%"}, "dielectric constant κ": {"bar": "missed, with an error in a change of 37% (45% among films), against a bar of 15% and 90% for predicting no change", "least_change_taken_as_resolved": "57%"}, "mean bond length": {"bar": "missed, with an error in a change of 2.7% among films, against a bar of 2% and 22% for predicting no change", "least_change_taken_as_resolved": "4%"}, "mean coordination number": {"bar": "missed, with an error in a change of 13% (15% among films), against a bar of 10% and 69% for predicting no change", "least_change_taken_as_resolved": "17%"}}}, "atoms_in_the_cell": {"Ga": 9, "In": 13, "O": 63, "Sn": 15}, "density_g_per_cm3": 6.366, "youngs_modulus_gpa": 103.637, "mean_coordination": 5.378, "mean_bond_length_angstrom": 2.069, "formation_energy_ev_per_atom": -1.792, "static_dielectric_constant": 13.74, "refractive_index": 2.116, "bulk_modulus_gpa": 104.394, "shear_modulus_gpa": 38.829, "electronic_dielectric_constant": 4.241, "hse06_gap_between_levels_at_gamma_ev": 2.285, "failures": [], "structure_from_the_learned_potential": {"cubic_cell_side_angstrom": 10.884, "positions_angstrom": {"Ga": [[8.374, 3.027, 10.292], [9.608, 0.789, 1.644], [6.706, 7.214, 2.748], [10.508, 8.127, 9.43], [4.076, 4.673, 6.817], [7.279, 2.951, 7.672], [7.136, 9.987, 0.861], [6.481, 5.875, 9.12], [4.137, 2.691, 3.392]], "In": [[10.184, 0.669, 9.139], [5.379, 1.105, 9.902], [0.923, 6.81, 5.783], [1.545, 1.471, 4.818], [3.986, 4.402, 0.291], [1.014, 6.117, 0.725], [8.733, 6.945, 6.671], [6.779, 2.471, 1.934], [0.756, 5.268, 8.609], [10.522, 9.901, 6.365], [1.688, 1.843, 1.202], [9.388, 8.589, 3.239], [2.518, 10.14, 9.158]], "O": [[7.077, 5.401, 3.313], [9.061, 2.556, 8.458], [7.251, 8.667, 6.699], [10.416, 1.408, 5.862], [0.704, 3.209, 8.377], [4.843, 10.264, 6.48], [1.551, 10.291, 5.157], [7.314, 5.57, 6.406], [7.732, 7.237, 8.812], [8.048, 4.01, 0.993], [7.102, 1.787, 10.836], [10.808, 4.721, 1.715], [8.874, 10.682, 7.576], [10.544, 7.945, 7.584], [10.316, 5.311, 6.95], [8.779, 10.019, 1.657], [9.63, 4.562, 4.091], [2.82, 4.025, 3.288], [9.468, 10.301, 4.516], [4.37, 2.996, 9.692], [2.398, 5.9, 9.783], [4.564, 5.233, 5.105], [6.06, 8.546, 1.374], [4.885, 6.868, 2.73], [6.595, 10.089, 9.97], [3.25, 3.108, 7.249], [2.856, 7.585, 4.964], [2.959, 6.13, 1.45], [3.975, 8.363, 9.882], [5.71, 3.449, 6.612], [9.777, 1.743, 0.061], [10.074, 7.78, 5.125], [6.216, 0.311, 2.001], [0.657, 2.229, 3.023], [9.361, 9.459, 9.863], [1.24, 8.76, 10.241], [2.033, 3.538, 0.043], [8.282, 2.996, 5.945], [6.294, 1.377, 7.984], [2.314, 5.87, 7.13], [3.676, 1.671, 5.022], [8.468, 7.078, 1.988], [3.111, 8.932, 1.795], [5.386, 5.978, 10.725], [0.491, 0.092, 1.759], [5.992, 2.886, 3.895], [10.551, 6.37, 10.028], [0.222, 7.817, 1.997], [4.64, 9.7, 3.991], [3.127, 1.154, 2.635], [3.609, 0.826, 8.338], [8.665, 1.813, 2.882], [1.517, 0.997, 10.123], [3.951, 0.054, 0.15], [2.734, 8.713, 7.477], [6.829, 0.69, 5.205], [4.799, 3.099, 1.65], [1.014, 3.474, 5.486], [7.313, 8.419, 3.994], [1.313, 5.997, 3.902], [4.908, 5.919, 7.993], [7.26, 4.197, 9.106], [0.766, 10.69, 7.961]], "Sn": [[4.714, 1.551, 6.728], [2.503, 2.487, 9.072], [6.384, 9.686, 5.195], [3.366, 7.092, 8.473], [3.339, 6.014, 3.657], [0.656, 4.141, 3.592], [8.665, 1.245, 4.81], [7.747, 9.322, 8.565], [10.267, 3.27, 6.726], [4.409, 7.521, 0.784], [6.572, 4.454, 5.002], [3.267, 9.407, 5.561], [8.897, 5.158, 2.35], [4.354, 10.55, 2.11], [1.229, 9.276, 1.263]]}}, "structure_relaxed_by_dft": {"cubic_cell_side_angstrom": 10.859, "positions_angstrom": {"Ga": [[8.375, 3.021, 10.267], [9.61, 0.809, 1.659], [6.695, 7.2, 2.734], [10.44, 8.102, 9.424], [4.059, 4.66, 6.803], [7.268, 2.933, 7.663], [7.132, 9.977, 0.848], [6.484, 5.873, 9.087], [4.132, 2.674, 3.388]], "In": [[10.18, 0.682, 9.119], [5.366, 1.112, 9.894], [0.92, 6.783, 5.769], [1.541, 1.463, 4.787], [3.985, 4.392, 0.297], [1.006, 6.099, 0.724], [8.709, 6.944, 6.653], [6.766, 2.459, 1.928], [0.743, 5.256, 8.594], [10.511, 9.876, 6.347], [1.691, 1.841, 1.194], [9.372, 8.572, 3.23], [2.512, 10.11, 9.138]], "O": [[7.065, 5.385, 3.32], [9.056, 2.547, 8.434], [7.223, 8.652, 6.681], [10.395, 1.412, 5.844], [0.698, 3.2, 8.349], [4.828, 10.221, 6.478], [1.542, 10.26, 5.128], [7.279, 5.576, 6.415], [7.734, 7.243, 8.8], [8.02, 3.999, 0.991], [7.118, 1.748, 10.811], [10.774, 4.699, 1.703], [8.861, 10.67, 7.539], [10.518, 7.937, 7.571], [10.285, 5.309, 6.931], [8.771, 10.005, 1.664], [9.603, 4.538, 4.091], [2.816, 4.008, 3.267], [9.448, 10.279, 4.505], [4.372, 3.008, 9.653], [2.378, 5.909, 9.765], [4.557, 5.208, 5.082], [6.051, 8.531, 1.364], [4.88, 6.839, 2.723], [6.541, 10.055, 9.936], [3.222, 3.09, 7.222], [2.855, 7.56, 4.95], [2.951, 6.115, 1.446], [3.951, 8.354, 9.861], [5.689, 3.438, 6.612], [9.79, 1.765, 0.074], [10.053, 7.756, 5.103], [6.203, 0.313, 2.015], [0.624, 2.216, 3.002], [9.321, 9.475, 9.851], [1.215, 8.734, 10.21], [2.03, 3.54, 0.034], [8.251, 3.001, 5.927], [6.295, 1.35, 7.973], [2.314, 5.844, 7.112], [3.671, 1.644, 5.017], [8.46, 7.059, 1.972], [3.105, 8.901, 1.791], [5.383, 5.973, 10.694], [0.508, 0.082, 1.778], [5.979, 2.881, 3.888], [10.496, 6.341, 10.015], [0.226, 7.784, 1.998], [4.624, 9.662, 3.977], [3.096, 1.134, 2.653], [3.606, 0.819, 8.322], [8.641, 1.828, 2.891], [1.51, 0.993, 10.098], [3.925, 0.072, 0.166], [2.72, 8.69, 7.453], [6.796, 0.692, 5.208], [4.78, 3.042, 1.622], [1.022, 3.47, 5.461], [7.305, 8.405, 3.984], [1.305, 5.98, 3.887], [4.904, 5.926, 7.969], [7.257, 4.19, 9.091], [0.78, 10.677, 7.928]], "Sn": [[4.713, 1.537, 6.717], [2.498, 2.485, 9.047], [6.359, 9.661, 5.176], [3.354, 7.079, 8.451], [3.33, 5.997, 3.644], [0.651, 4.129, 3.57], [8.638, 1.239, 4.809], [7.72, 9.335, 8.532], [10.247, 3.271, 6.698], [4.401, 7.507, 0.781], [6.565, 4.44, 5.008], [3.254, 9.383, 5.546], [8.873, 5.138, 2.347], [4.34, 10.524, 2.109], [1.227, 9.244, 1.258]]}}, "run_times": ["r²SCAN response to a field in our DFT code, 4 runs (100 to 103 atoms): 27 to 32 s each on one H100."]}